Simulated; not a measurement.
{"material": "amorphous Si₁O₁.₇₁N₀.₁₉ on Ge", "family": "amorphous insulators on silicon, germanium and other cubic channels", "design": {"channel": "Ge", "host": "Si", "guest": null, "share": 0.4, "nitrogen": 0.1}, "what": "one periodic stack of amorphous Si₁O₁.₇₁N₀.₁₉ and Ge(001), with two interfaces", "formula": "Ge88N12O98Si50", "method": "A stack is periodic, with two abrupt interfaces on Ge(001), and has no native oxide, interlayer, hydrogen or fixed charge. The insulator has just enough extra anions to take the electrons of the faces' cut bonds. The insulator was melted and quenched between the faces by the learned potential PET-MAD, with every mass set to 25 u, under restraints that keep the channel whole, its back bonds free of anions, the anions apart and the film unpolarised. Then r²SCAN relaxed it for up to about eight steps at one k-point, with the channel's inner planes held, and lined up the two sides by the potentials at their atoms. The insulator's edges are medians over 6 cells of the glass alone, which PET-MAD quenched and r²SCAN relaxed. They are from PBE0 with 1/ε∞ of exact exchange, in one snapshot of PET-MAD's zero-point and 300 K vibrations. The channel's edges are HSE06's at r²SCAN's lattice, with the valence edge raised as spin–orbit coupling raises r²SCAN's. The code is our DFT code, but for the channel's lattice and spin–orbit shift and the glass's ε∞, which are VASP's.", "check_against_measurements": {"summary": "This method failed its check, against internal photoemission from one group on 12 channels and photoemission from seven groups on silicon. Between channels, a change in the insulator's conduction edge over the channel's valence edge was 0.68 eV off (root mean square), where 0.5 was allowed and predicting no change gives 0.70. A change of insulator was 0.69 eV off for electrons, against 0.64, and 0.87 for holes, against 0.92. Without silica, both were about twice as far off as predicting no change. Against internal photoemission, the conduction edges of insulators other than silica lay 0.5 eV too low on silicon, on average, and 0.5 eV too high on germanium. Barriers for holes were 0.7 eV too high on average, and Al₂O₃'s and HfO₂'s on silicon 0.9 to 2.3 eV too high. Nine of the alloy channels weren't compared, SiGe among them. The channel's gap, which the barrier for electrons subtracts, is unchecked, as are the density, the permittivity and the bonds.", "properties": {}}, "caveats": ["The potential feels no long-range field, and it sets where the ions near the interface end up, and so the interface's dipole. Melting eight pairs again in r²SCAN moved their mean barriers by up to 0.7 eV, and the standard errors leave that out.", "A stack has a gap if r²SCAN gives it over 0.3 eV at its one k-point. The others are averaged in, and the mean is unsound if they are the majority.", "By our own rule, a cell is partly crystallised if its cations' strongest Bragg peak is over half a perfect crystal's. Glassy ones have 0.15 to 0.4 of it, and some lie between.", "The hybrid's gaps of these glasses can miss those of real films by about 2 eV either way. Silica's is 9.9 eV against a measured 8.9 (Afanas'ev and Stesmans, 2000)."], "this_stack": {"electron_barrier_ev": 3.771, "hole_barrier_ev": 4.158, "r2scan_gap_at_one_k_point_ev": 0.389}, "mean_of_all_stacks": {"electron_barrier_ev": null, "hole_barrier_ev": null, "percent_with_a_gap": 40.0}, "partly_crystallised": false, "strongest_bragg_peak_of_the_cations": 0.205, "mean_atom_of_the_channel_faces": {"bonds_to_insulator_anions": 1.938, "bonds_to_insulator_cations": 0.0, "bonds_along_the_face": 0.0, "share_with_under_four_bonds": 0.188}, "largest_force_left_ev_angstrom": 0.384, "quench_ps": 13.8, "structure_from_learned_potential": {"lattice_angstrom": [[11.361, 0.0, 0.0], [0.0, 11.361, 0.0], [0.0, 0.0, 33.681]], "sites_fractional": [["Ge", 0.9971, 0.0068, 0.4175], ["Ge", 0.1979, 0.229, 0.4213], ["Ge", 0.9603, 0.4596, 0.4415], ["Ge", 0.2513, 0.7497, 0.4094], ["Ge", 0.5632, 0.0508, 0.4258], ["Ge", 0.7062, 0.3067, 0.439], ["Ge", 0.5215, 0.5439, 0.417], ["Ge", 0.76, 0.7299, 0.4196], ["Ge", 0.1003, 0.3892, 0.383], ["Ge", 0.3803, 0.1317, 0.3882], ["Ge", 0.1098, 0.8704, 0.3758], ["Ge", 0.3753, 0.6249, 0.3715], ["Ge", 0.6157, 0.3901, 0.3786], ["Ge", 0.8472, 0.126, 0.3836], ["Ge", 0.6349, 0.8769, 0.3839], ["Ge", 0.8914, 0.6019, 0.3815], ["Ge", 0.9912, 0.2502, 0.3397], ["Ge", 0.2559, 0.001, 0.3406], ["Ge", 0.9919, 0.7388, 0.3363], ["Ge", 0.2421, 0.4914, 0.3377], ["Ge", 0.4962, 0.25, 0.3399], ["Ge", 0.7461, 0.9968, 0.3372], ["Ge", 0.5059, 0.76, 0.3372], ["Ge", 0.7533, 0.5009, 0.3373], ["Ge", 0.125, 0.125, 0.2951], ["Ge", 0.375, 0.375, 0.2951], ["Ge", 0.125, 0.625, 0.2951], ["Ge", 0.375, 0.875, 0.2951], ["Ge", 0.625, 0.125, 0.2951], ["Ge", 0.875, 0.375, 0.2951], ["Ge", 0.625, 0.625, 0.2951], ["Ge", 0.875, 0.875, 0.2951], ["Ge", 0.0, 0.0, 0.253], ["Ge", 0.25, 0.25, 0.253], ["Ge", 0.0, 0.5, 0.253], ["Ge", 0.25, 0.75, 0.253], ["Ge", 0.5, 0.0, 0.253], ["Ge", 0.75, 0.25, 0.253], ["Ge", 0.5, 0.5, 0.253], ["Ge", 0.75, 0.75, 0.253], ["Ge", 0.125, 0.375, 0.2108], ["Ge", 0.375, 0.125, 0.2108], ["Ge", 0.125, 0.875, 0.2108], ["Ge", 0.375, 0.625, 0.2108], ["Ge", 0.625, 0.375, 0.2108], ["Ge", 0.875, 0.125, 0.2108], ["Ge", 0.625, 0.875, 0.2108], ["Ge", 0.875, 0.625, 0.2108], ["Ge", 0.0, 0.25, 0.1687], ["Ge", 0.25, 0.0, 0.1687], ["Ge", 0.0, 0.75, 0.1687], ["Ge", 0.25, 0.5, 0.1687], ["Ge", 0.5, 0.25, 0.1687], ["Ge", 0.75, 0.0, 0.1687], ["Ge", 0.5, 0.75, 0.1687], ["Ge", 0.75, 0.5, 0.1687], ["Ge", 0.125, 0.125, 0.1265], ["Ge", 0.375, 0.375, 0.1265], ["Ge", 0.125, 0.625, 0.1265], ["Ge", 0.375, 0.875, 0.1265], ["Ge", 0.625, 0.125, 0.1265], ["Ge", 0.875, 0.375, 0.1265], ["Ge", 0.625, 0.625, 0.1265], ["Ge", 0.875, 0.875, 0.1265], ["Ge", 0.0196, 0.9829, 0.087], ["Ge", 0.2421, 0.2555, 0.0831], ["Ge", 0.0066, 0.4922, 0.0825], ["Ge", 0.2554, 0.7493, 0.0825], ["Ge", 0.4982, 0.0045, 0.0849], ["Ge", 0.7593, 0.2422, 0.0841], ["Ge", 0.5017, 0.5042, 0.085], ["Ge", 0.7451, 0.755, 0.0822], ["Ge", 0.1282, 0.3749, 0.0328], ["Ge", 0.3664, 0.1243, 0.0444], ["Ge", 0.1187, 0.8531, 0.038], ["Ge", 0.4043, 0.6489, 0.0405], ["Ge", 0.6202, 0.3672, 0.0471], ["Ge", 0.9018, 0.1103, 0.0475], ["Ge", 0.6346, 0.9033, 0.0407], ["Ge", 0.8734, 0.6177, 0.045], ["Ge", 0.0389, 0.1871, 0.994], ["Ge", 0.2584, 0.987, 0.0009], ["Ge", 0.9794, 0.6885, 0.9856], ["Ge", 0.2883, 0.5102, 0.0021], ["Ge", 0.467, 0.2777, 0.0062], ["Ge", 0.7902, 0.9984, 0.9973], ["Ge", 0.5048, 0.8116, 0.9892], ["Ge", 0.7477, 0.4817, 0.0054], ["Si", 0.7573, 0.3385, 0.819], ["Si", 0.239, 0.0125, 0.725], ["Si", 0.5883, 0.7502, 0.7225], ["O", 0.3186, 0.1486, 0.6109], ["Si", 0.8337, 0.5351, 0.8755], ["N", 0.2457, 0.4318, 0.5755], ["N", 0.0006, 0.1065, 0.7789], ["O", 0.3298, 0.1619, 0.8327], ["O", 0.1552, 0.0913, 0.9773], ["Si", 0.6487, 0.5799, 0.6851], ["O", 0.5676, 0.6968, 0.6764], ["O", 0.7104, 0.2298, 0.9207], ["O", 0.486, 0.3557, 0.5451], ["O", 0.9867, 0.8956, 0.6431], ["Si", 0.3564, 0.8992, 0.9158], ["O", 0.0247, 0.534, 0.9755], ["O", 0.7935, 0.7991, 0.6608], ["O", 0.3753, 0.3644, 0.7052], ["Si", 0.9664, 0.1556, 0.8238], ["Si", 0.0351, 0.4851, 0.9303], ["N", 0.3773, 0.9069, 0.9679], ["Si", 0.3582, 0.4222, 0.5403], ["Si", 0.9248, 0.7688, 0.6412], ["O", 0.5018, 0.2234, 0.6763], ["O", 0.7266, 0.4309, 0.7829], ["Si", 0.2527, 0.8687, 0.5962], ["O", 0.2728, 0.0498, 0.7699], ["O", 0.8088, 0.9273, 0.5221], ["Si", 0.525, 0.9063, 0.5975], ["Si", 0.4901, 0.5818, 0.4992], ["N", 0.2876, 0.1301, 0.6944], ["O", 0.6065, 0.0257, 0.9346], ["Si", 0.8281, 0.198, 0.6714], ["O", 0.0115, 0.801, 0.5173], ["O", 0.5793, 0.4567, 0.6783], ["O", 0.8838, 0.2763, 0.8196], ["O", 0.2123, 0.8874, 0.6422], ["O", 0.09, 0.3539, 0.9247], ["O", 0.1858, 0.6184, 0.8251], ["Si", 0.6388, 0.0966, 0.7982], ["O", 0.8594, 0.3319, 0.4347], ["Si", 0.7677, 0.554, 0.7623], ["Si", 0.739, 0.2349, 0.5882], ["O", 0.2354, 0.6758, 0.7454], ["O", 0.1248, 0.4142, 0.8515], ["Si", 0.7258, 0.6787, 0.9415], ["O", 0.5263, 0.0015, 0.6351], ["Si", 0.6188, 0.3898, 0.5286], ["O", 0.424, 0.21, 0.7584], ["O", 0.8825, 0.831, 0.8354], ["Si", 0.0564, 0.538, 0.6422], ["O", 0.6167, 0.2059, 0.6124], ["O", 0.8356, 0.7782, 0.4636], ["O", 0.6615, 0.2282, 0.8169], ["Si", 0.7994, 0.2369, 0.9594], ["O", 0.5034, 0.0497, 0.8026], ["Si", 0.4716, 0.3757, 0.6699], ["O", 0.0354, 0.7394, 0.7869], ["Si", 0.1085, 0.4783, 0.5578], ["O", 0.8576, 0.9699, 0.7296], ["O", 0.2674, 0.7876, 0.9079], ["Si", 0.1749, 0.7106, 0.789], ["O", 0.1801, 0.1875, 0.5462], ["O", 0.4807, 0.7252, 0.4948], ["O", 0.5552, 0.06, 0.4789], ["O", 0.2873, 0.3555, 0.5049], ["Si", 0.1939, 0.6864, 0.9321], ["O", 0.6597, 0.3156, 0.4889], ["N", 0.9489, 0.593, 0.8459], ["O", 0.381, 0.394, 0.9863], ["O", 0.0274, 0.5038, 0.5964], ["O", 0.7957, 0.3268, 0.6903], ["N", 0.6643, 0.621, 0.7337], ["O", 0.3852, 0.9269, 0.5073], ["Si", 0.9747, 0.0584, 0.7341], ["Si", 0.0956, 0.5536, 0.8553], ["O", 0.2243, 0.9814, 0.5688], ["Si", 0.7473, 0.8196, 0.6148], ["O", 0.8162, 0.3673, 0.9781], ["O", 0.9345, 0.1891, 0.9534], ["O", 0.7614, 0.1364, 0.5539], ["Si", 0.3655, 0.8041, 0.4856], ["O", 0.355, 0.8325, 0.438], ["Si", 0.2626, 0.4205, 0.625], ["O", 0.9401, 0.1519, 0.6962], ["O", 0.9706, 0.9722, 0.4677], ["O", 0.8747, 0.5101, 0.7333], ["O", 0.3945, 0.8519, 0.5945], ["O", 0.8559, 0.7251, 0.9556], ["O", 0.2012, 0.3076, 0.6464], ["Si", 0.7314, 0.997, 0.5546], ["O", 0.5078, 0.2193, 0.961], ["O", 0.4918, 0.1729, 0.8879], ["O", 0.6428, 0.8824, 0.7211], ["O", 0.2732, 0.818, 0.7939], ["O", 0.317, 0.8932, 0.7182], ["N", 0.6182, 0.7865, 0.9471], ["O", 0.7291, 0.9025, 0.8858], ["Si", 0.7225, 0.003, 0.7199], ["O", 0.8391, 0.2272, 0.6231], ["N", 0.1177, 0.5875, 0.9039], ["N", 0.0977, 0.9832, 0.7113], ["O", 0.178, 0.7643, 0.5751], ["Si", 0.1646, 0.2853, 0.5119], ["N", 0.4479, 0.503, 0.4597], ["O", 0.7126, 0.9882, 0.8158], ["O", 0.9045, 0.475, 0.9118], ["O", 0.8959, 0.0578, 0.853], ["O", 0.7328, 0.1513, 0.9916], ["Si", 0.8595, 0.4541, 0.6896], ["O", 0.3091, 0.0256, 0.8991], ["Si", 0.5819, 0.164, 0.9256], ["O", 0.745, 0.6336, 0.8953], ["O", 0.1216, 0.0977, 0.408], ["O", 0.2647, 0.2551, 0.8952], ["Si", 0.2825, 0.1102, 0.5656], ["O", 0.8614, 0.7448, 0.5974], ["O", 0.7128, 0.3563, 0.5642], ["Si", 0.2277, 0.1688, 0.648], ["Si", 0.1314, 0.7331, 0.5303], ["Si", 0.9208, 0.7097, 0.8147], ["Si", 0.3809, 0.1136, 0.7921], ["O", 0.6688, 0.0982, 0.7512], ["Si", 0.135, 0.3002, 0.8811], ["Si", 0.9063, 0.8673, 0.4928], ["O", 0.0981, 0.7581, 0.96], ["O", 0.3889, 0.5588, 0.5331], ["Si", 0.0992, 0.9611, 0.6604], ["O", 0.753, 0.4318, 0.8562], ["O", 0.9869, 0.4447, 0.6694], ["Si", 0.484, 0.022, 0.5187], ["O", 0.7063, 0.1476, 0.4222], ["N", 0.7137, 0.0936, 0.677], ["O", 0.1983, 0.5301, 0.6474], ["O", 0.4816, 0.8792, 0.8925], ["O", 0.1119, 0.0912, 0.6402], ["O", 0.1321, 0.23, 0.4696], ["Si", 0.5918, 0.1206, 0.6496], ["O", 0.2801, 0.6057, 0.9598], ["O", 0.8087, 0.6616, 0.7901], ["O", 0.1068, 0.5938, 0.5301], ["O", 0.4682, 0.7515, 0.7485], ["O", 0.7664, 0.9538, 0.5991], ["O", 0.2363, 0.7558, 0.4983], ["O", 0.4056, 0.412, 0.6301], ["O", 0.4018, 0.1216, 0.5396], ["O", 0.0126, 0.668, 0.6551], ["O", 0.6787, 0.5707, 0.9692], ["Si", 0.6113, 0.8987, 0.9125], ["Si", 0.8093, 0.9469, 0.848], ["Si", 0.3879, 0.2238, 0.7132], ["N", 0.58, 0.9708, 0.5541], ["Si", 0.351, 0.1518, 0.8801], ["O", 0.0624, 0.3734, 0.5287], ["O", 0.7746, 0.5468, 0.6648], ["O", 0.6113, 0.7937, 0.6061], ["Si", 0.331, 0.7864, 0.7498], ["O", 0.0683, 0.1974, 0.8569], ["O", 0.6144, 0.5307, 0.519], ["O", 0.6458, 0.6324, 0.4343]]}, "structure_after_r2scan": {"lattice_angstrom": [[11.361, 0.0, 0.0], [0.0, 11.361, 0.0], [0.0, 0.0, 33.681]], "sites_fractional": [["Ge", 0.9967, 0.0132, 0.4177], ["Ge", 0.1981, 0.2249, 0.4195], ["Ge", 0.9569, 0.4536, 0.4382], ["Ge", 0.2568, 0.7615, 0.4035], ["Ge", 0.5548, 0.0562, 0.4259], ["Ge", 0.6993, 0.3051, 0.4388], ["Ge", 0.5186, 0.5459, 0.4184], ["Ge", 0.7523, 0.7332, 0.4175], ["Ge", 0.1062, 0.3857, 0.3826], ["Ge", 0.3806, 0.1349, 0.3876], ["Ge", 0.1002, 0.8715, 0.3747], ["Ge", 0.3779, 0.6237, 0.3705], ["Ge", 0.6132, 0.3926, 0.3787], ["Ge", 0.8636, 0.1341, 0.379], ["Ge", 0.632, 0.8853, 0.3845], ["Ge", 0.885, 0.6036, 0.382], ["Ge", 0.9988, 0.2538, 0.3377], ["Ge", 0.2554, 0.0012, 0.3407], ["Ge", 0.9876, 0.735, 0.3357], ["Ge", 0.2423, 0.4916, 0.3368], ["Ge", 0.4971, 0.2518, 0.3392], ["Ge", 0.7487, 0.0012, 0.3373], ["Ge", 0.5081, 0.7634, 0.3369], ["Ge", 0.7517, 0.5013, 0.3371], ["Ge", 0.125, 0.125, 0.2951], ["Ge", 0.375, 0.375, 0.2951], ["Ge", 0.125, 0.625, 0.2951], ["Ge", 0.375, 0.875, 0.2951], ["Ge", 0.625, 0.125, 0.2951], ["Ge", 0.875, 0.375, 0.2951], ["Ge", 0.625, 0.625, 0.2951], ["Ge", 0.875, 0.875, 0.2951], ["Ge", 0.0, 0.0, 0.253], ["Ge", 0.25, 0.25, 0.253], ["Ge", 0.0, 0.5, 0.253], ["Ge", 0.25, 0.75, 0.253], ["Ge", 0.5, 0.0, 0.253], ["Ge", 0.75, 0.25, 0.253], ["Ge", 0.5, 0.5, 0.253], ["Ge", 0.75, 0.75, 0.253], ["Ge", 0.125, 0.375, 0.2108], ["Ge", 0.375, 0.125, 0.2108], ["Ge", 0.125, 0.875, 0.2108], ["Ge", 0.375, 0.625, 0.2108], ["Ge", 0.625, 0.375, 0.2108], ["Ge", 0.875, 0.125, 0.2108], ["Ge", 0.625, 0.875, 0.2108], ["Ge", 0.875, 0.625, 0.2108], ["Ge", 0.0, 0.25, 0.1687], ["Ge", 0.25, 0.0, 0.1687], ["Ge", 0.0, 0.75, 0.1687], ["Ge", 0.25, 0.5, 0.1687], ["Ge", 0.5, 0.25, 0.1687], ["Ge", 0.75, 0.0, 0.1687], ["Ge", 0.5, 0.75, 0.1687], ["Ge", 0.75, 0.5, 0.1687], ["Ge", 0.125, 0.125, 0.1265], ["Ge", 0.375, 0.375, 0.1265], ["Ge", 0.125, 0.625, 0.1265], ["Ge", 0.375, 0.875, 0.1265], ["Ge", 0.625, 0.125, 0.1265], ["Ge", 0.875, 0.375, 0.1265], ["Ge", 0.625, 0.625, 0.1265], ["Ge", 0.875, 0.875, 0.1265], ["Ge", 0.021, 0.9813, 0.0872], ["Ge", 0.2431, 0.2519, 0.0827], ["Ge", 0.005, 0.4914, 0.0821], ["Ge", 0.2517, 0.752, 0.0825], ["Ge", 0.4976, 0.0056, 0.0845], ["Ge", 0.7546, 0.2442, 0.0845], ["Ge", 0.5001, 0.5044, 0.0847], ["Ge", 0.7468, 0.7498, 0.0822], ["Ge", 0.1252, 0.371, 0.0326], ["Ge", 0.3625, 0.118, 0.0425], ["Ge", 0.1082, 0.8464, 0.0373], ["Ge", 0.3924, 0.6423, 0.0399], ["Ge", 0.6122, 0.3623, 0.046], ["Ge", 0.9136, 0.1226, 0.0499], ["Ge", 0.6172, 0.8792, 0.0398], ["Ge", 0.8665, 0.6079, 0.0432], ["Ge", 0.0343, 0.1885, 0.9915], ["Ge", 0.2476, 0.9787, 0.0015], ["Ge", 0.9631, 0.6732, 0.9832], ["Ge", 0.2794, 0.5032, 0.0014], ["Ge", 0.46, 0.2722, 0.0048], ["Ge", 0.7668, 0.0145, 0.0149], ["Ge", 0.4863, 0.7949, 0.9874], ["Ge", 0.7393, 0.4706, 0.0037], ["Si", 0.7378, 0.3264, 0.8162], ["Si", 0.2175, 0.0012, 0.7227], ["Si", 0.567, 0.7387, 0.7196], ["O", 0.2978, 0.1443, 0.6095], ["Si", 0.8157, 0.5222, 0.8735], ["N", 0.2309, 0.4292, 0.5742], ["N", 0.9794, 0.0921, 0.777], ["O", 0.311, 0.1428, 0.8313], ["O", 0.1453, 0.0851, 0.9777], ["Si", 0.628, 0.568, 0.683], ["O", 0.5471, 0.6839, 0.6737], ["O", 0.698, 0.2129, 0.919], ["O", 0.4743, 0.357, 0.544], ["O", 0.97, 0.8869, 0.6391], ["Si", 0.3393, 0.8867, 0.9153], ["O", 0.0065, 0.5185, 0.9731], ["O", 0.7757, 0.7922, 0.6578], ["O", 0.354, 0.3528, 0.704], ["Si", 0.9458, 0.1421, 0.8217], ["Si", 0.0184, 0.4701, 0.928], ["N", 0.3622, 0.8945, 0.9671], ["Si", 0.346, 0.4226, 0.5397], ["Si", 0.9063, 0.7609, 0.6381], ["O", 0.4813, 0.2123, 0.6748], ["O", 0.7084, 0.4187, 0.78], ["Si", 0.2363, 0.8667, 0.5938], ["O", 0.2523, 0.0368, 0.7676], ["O", 0.796, 0.9279, 0.5193], ["Si", 0.5084, 0.9006, 0.5948], ["Si", 0.4796, 0.5857, 0.501], ["N", 0.2657, 0.1204, 0.6923], ["O", 0.5878, 0.0135, 0.9336], ["Si", 0.8088, 0.1881, 0.6698], ["O", 0.9996, 0.8016, 0.5158], ["O", 0.5598, 0.4432, 0.6786], ["O", 0.864, 0.2633, 0.8175], ["O", 0.1958, 0.8852, 0.6396], ["O", 0.0704, 0.3371, 0.9226], ["O", 0.1662, 0.6043, 0.8223], ["Si", 0.6191, 0.0842, 0.7955], ["O", 0.8536, 0.3265, 0.4322], ["Si", 0.7479, 0.5432, 0.7599], ["Si", 0.7213, 0.2303, 0.587], ["O", 0.2136, 0.663, 0.7424], ["O", 0.104, 0.4009, 0.8496], ["Si", 0.7099, 0.6664, 0.9398], ["O", 0.5069, 0.9952, 0.6325], ["Si", 0.6079, 0.3936, 0.5287], ["O", 0.4021, 0.198, 0.757], ["O", 0.8625, 0.8195, 0.833], ["Si", 0.0375, 0.5309, 0.6401], ["O", 0.5988, 0.2015, 0.6112], ["O", 0.8314, 0.7801, 0.4607], ["O", 0.6416, 0.2162, 0.814], ["Si", 0.7862, 0.2222, 0.9576], ["O", 0.4842, 0.0359, 0.7998], ["Si", 0.4515, 0.3645, 0.6691], ["O", 0.015, 0.7264, 0.7845], ["Si", 0.0949, 0.4768, 0.5555], ["O", 0.8369, 0.9572, 0.7268], ["O", 0.2505, 0.7755, 0.9069], ["Si", 0.1544, 0.697, 0.7862], ["O", 0.1667, 0.1853, 0.5425], ["O", 0.4681, 0.7291, 0.497], ["O", 0.5388, 0.062, 0.4786], ["O", 0.2767, 0.3571, 0.5036], ["Si", 0.1781, 0.6723, 0.9306], ["O", 0.6528, 0.3251, 0.4885], ["N", 0.9305, 0.582, 0.8442], ["O", 0.3766, 0.3908, 0.9858], ["O", 0.0118, 0.5015, 0.5936], ["O", 0.7766, 0.3168, 0.6886], ["N", 0.6451, 0.6114, 0.7313], ["O", 0.3662, 0.93, 0.5055], ["Si", 0.9535, 0.0462, 0.7321], ["Si", 0.0772, 0.5411, 0.8532], ["O", 0.2072, 0.9794, 0.5664], ["Si", 0.7299, 0.8123, 0.6117], ["O", 0.8027, 0.3516, 0.9765], ["O", 0.92, 0.1698, 0.954], ["O", 0.7418, 0.133, 0.5523], ["Si", 0.353, 0.8047, 0.4851], ["O", 0.3525, 0.8304, 0.4372], ["Si", 0.2442, 0.4143, 0.6237], ["O", 0.9194, 0.1412, 0.6948], ["O", 0.9628, 0.9754, 0.4669], ["O", 0.8547, 0.5018, 0.7304], ["O", 0.3776, 0.8477, 0.5914], ["O", 0.8391, 0.7154, 0.9539], ["O", 0.1806, 0.3016, 0.6446], ["Si", 0.7157, 0.9929, 0.5521], ["O", 0.4975, 0.215, 0.9589], ["O", 0.474, 0.1601, 0.8867], ["O", 0.6204, 0.8717, 0.7178], ["O", 0.2523, 0.8043, 0.7912], ["O", 0.2951, 0.8817, 0.7156], ["N", 0.6028, 0.7748, 0.946], ["O", 0.7094, 0.891, 0.8838], ["Si", 0.7024, 0.9911, 0.717], ["O", 0.8216, 0.2183, 0.6216], ["N", 0.1025, 0.5727, 0.9021], ["N", 0.0765, 0.9727, 0.7087], ["O", 0.1634, 0.7611, 0.5728], ["Si", 0.1535, 0.2867, 0.5093], ["N", 0.4422, 0.5081, 0.4609], ["O", 0.6929, 0.9762, 0.8135], ["O", 0.8881, 0.4609, 0.9091], ["O", 0.8748, 0.0462, 0.8513], ["O", 0.712, 0.1371, 0.9891], ["Si", 0.8394, 0.4444, 0.6869], ["O", 0.2917, 0.0134, 0.899], ["Si", 0.5663, 0.1517, 0.9239], ["O", 0.7278, 0.6203, 0.8938], ["O", 0.1356, 0.083, 0.4123], ["O", 0.2465, 0.2428, 0.8925], ["Si", 0.2658, 0.1081, 0.5638], ["O", 0.8431, 0.7364, 0.5944], ["O", 0.6992, 0.3546, 0.5644], ["Si", 0.2056, 0.1623, 0.6463], ["Si", 0.1184, 0.7314, 0.5279], ["Si", 0.9011, 0.6976, 0.8127], ["Si", 0.3608, 0.0989, 0.79], ["O", 0.6487, 0.0856, 0.7486], ["Si", 0.1156, 0.2858, 0.8786], ["Si", 0.8966, 0.8693, 0.4909], ["O", 0.0821, 0.7432, 0.9584], ["O", 0.3756, 0.5598, 0.5337], ["Si", 0.0796, 0.9543, 0.6576], ["O", 0.7345, 0.4201, 0.8535], ["O", 0.966, 0.4361, 0.666], ["Si", 0.4679, 0.0215, 0.5177], ["O", 0.684, 0.1511, 0.4247], ["N", 0.6946, 0.0835, 0.6746], ["O", 0.179, 0.5231, 0.6462], ["O", 0.4636, 0.866, 0.8916], ["O", 0.0895, 0.0857, 0.6381], ["O", 0.123, 0.2375, 0.4662], ["Si", 0.5729, 0.1132, 0.6474], ["O", 0.2659, 0.5939, 0.9583], ["O", 0.7886, 0.6486, 0.7886], ["O", 0.0953, 0.5917, 0.5275], ["O", 0.4462, 0.7392, 0.7452], ["O", 0.7505, 0.9465, 0.5963], ["O", 0.2228, 0.755, 0.4956], ["O", 0.3868, 0.4044, 0.6295], ["O", 0.3884, 0.1206, 0.5398], ["O", 0.9924, 0.6602, 0.6532], ["O", 0.6663, 0.5581, 0.968], ["Si", 0.5933, 0.8868, 0.9114], ["Si", 0.789, 0.9348, 0.8458], ["Si", 0.3656, 0.2126, 0.7119], ["N", 0.5646, 0.965, 0.5517], ["Si", 0.3333, 0.1378, 0.8787], ["O", 0.0497, 0.3723, 0.5263], ["O", 0.7528, 0.5354, 0.662], ["O", 0.5935, 0.7873, 0.6035], ["Si", 0.309, 0.7737, 0.7468], ["O", 0.0487, 0.1835, 0.8546], ["O", 0.6029, 0.5359, 0.5217], ["O", 0.64, 0.6375, 0.4345]]}, "definitions": "The barrier for holes is the channel's valence edge less the insulator's, and that for electrons is the insulator's conduction edge less the channel's. By our own rule, the glass's valence edge passes over one filled level for every 20 anions, which in oxides usually puts it 0.2 to 0.7 eV under the highest, and with nitrogen can put it further. Its conduction edge passes over up to as many empty levels that are spread over fewer than ten atoms.", "notes_on_the_results": {"why_null": "Most of this design's stacks have no gap, so charge can cross their interfaces and pin the line-up. The mean barriers are left null, as are those of each stack with no gap."}, "run_times": ["r²SCAN and HSE06 on the channel's crystal in our DFT code (8 atoms): 44 s on 16 vCPUs (Intel Xeon).", "melt, quench and vibrations of the glass with PET-MAD, 6 runs (119 atoms): 1,652 to 2,579 s each on 4 vCPUs (AMD EPYC).", "r²SCAN relaxation of the glass in our DFT code, 6 runs (119 atoms): 101 to 241 s each on 16 vCPUs (AMD EPYC, Intel Xeon).", "levels of the glass in our DFT code, once with HSE06 and twice with dielectric-dependent PBE0, 6 runs (119 atoms): 208 to 285 s each on 16 vCPUs (AMD EPYC).", "melt and quench of the insulator on the channel with PET-MAD, 10 runs (248 atoms): 564 to 1,825 s each on 16 vCPUs (AMD EPYC, Intel Xeon).", "r²SCAN relaxation of the stack in our DFT code, 10 runs (248 atoms): 279 to 970 s each on 16 vCPUs (AMD EPYC, Intel Xeon)."]}